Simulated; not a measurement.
{"formula": "ZnIn9Bi2", "space_group": "P4/mmm", "property": "plasma frequency and Fermi velocity", "method": {"name": "r²SCAN", "program": "The DFT code and BoltzTraP2 26.3.1", "known_error": "In our tests on 28 metals, its plasma frequencies missed the measured ones by 13% in the median and were mostly too high, most of all in the magnets Fe and FeSn, at 1.7 and 2.6 times the measured."}, "notes": ["BoltzTraP2 interpolated the bands from 1144 irreducible k-points. The sums over the Fermi surface are at 300 K, without spin–orbit coupling. The plasma frequency is Drude's, unscreened. All electrons are taken to have one mean free path λ, which isn't calculated. Correlations that make electrons heavier are left out."], "caution": "The crystal's structure or ground state is in some doubt; see the notes after the results.", "values": {"plasma_frequency_eV": 6.61, "rms_fermi_velocity_1e5_m_per_s": 9.84, "resistivity_times_mean_free_path_1e-16_ohm_m2": 12.0, "lowest_plasma_frequency_eV": 4.05, "highest_plasma_frequency_eV": 7.58, "resistivity_times_mean_free_path_along_best_axis_1e-16_ohm_m2": 9.45, "resistivity_times_mean_free_path_along_worst_axis_1e-16_ohm_m2": 26.2}, "structure": {"cell": {"a": 4.377, "c": 16.799}, "sites": [["Zn", "1a", 0, 0, 0], ["In", "1c", 0.5, 0.5, 0], ["In", "2e", 0, 0.5, 0.5], ["In", "2h", 0.5, 0.5, 0.2912], ["In", "4i", 0, 0.5, 0.1417], ["Bi", "2g", 0, 0, 0.3495]], "relaxed_in": "r²SCAN", "starting_structure": "a calculated one from the Alexandria database"}, "ground_state": {"method": "r²SCAN", "program": "dft", "energy_above_hull_meV_per_atom": 84, "magnetic_order": "none"}, "notes_on_the_results": {"notes": ["The plasma frequency is 7.58 eV in the ab plane and 4.05 along c, with a root mean square of 6.61. On their own k-mesh, these sums have 0.46 states per eV and atom at the Fermi level.", "The resistivity times λ is 9.45 × 10⁻¹⁶ Ω m² in the ab plane and 26.2 along c, with a harmonic mean of 12.0.", "The remaining notes are on the crystal's structure and ground state.", "The crystal's relaxation moved far from the starting structure."]}, "run_times": {"this_property": ["r²SCAN single point with band energies, 9 runs (12 atoms, 243 k-points): from 9 s (bands at 40 k-points) to 32 s (bands at 320 k-points) on 16 vCPUs (AMD EPYC), summing to 3.4 min.", "BoltzTraP2, band interpolation and Boltzmann transport, 5 runs (12 atoms, 11 bands): from 9 s (40 irreducible k-points) to 18 s (1,144 irreducible k-points) on 4 vCPUs (AMD EPYC), summing to 59 s.", "Together these used 58 vCPU-minutes."]}}